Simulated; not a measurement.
{"formula": "Ba2YCr3O7", "space_group": "Pmmm", "property": "relaxed structure and formation energy", "method": {"name": "r²SCAN+U (U = 1 eV on Cr)", "program": "dft", "known_error": "On oxides and halides with a U in our tests, it missed measured formation enthalpies by 0.03 eV per atom and volumes by 1% on average. Its competing phases and elements may have used any of our builds. Put on one zero, their energies agreed within 0.13 meV per atom in nine of ten, but about one magnetic run in fifty ended in another state."}, "notes": ["A learned potential took the relaxation's first steps, and DFT finished it. No distortion of lower symmetry was looked for, except any that an order of spins or orbitals brings, so the crystal may be unstable against one.", "The hull is built from a list of measured and predicted phases of these elements, in the same method. Most of those were relaxed by a learned potential and then loosely by DFT, which in a few left the potential's cell as it was.", "The energies of the metals with a U, and of O₂, F₂ and Cl₂, each have a shift that is fitted to measured formation enthalpies.", "A label such as Cr1 counts that element's sites, in the structure's order.", "The formation energy is relative to bcc Ba, hcp Y (ferromagnetic in r²SCAN, unlike the real metal; the moments lower that metal by about 40 meV per Y atom), Cr's fitted energy and O₂'s fitted energy.", "Our list of phases has no other structure of this formula, so none was compared.", "The relaxed crystal is itself among the listed phases, one from the Materials Project.", "Its gap is called direct or indirect in the zone of the magnetic cell, which is twice as large as the crystal's primitive cell and folds its bands.", "In our tests on oxides, the gap in r²SCAN with a U missed measured ones by 0.5 eV on average, and was about as often too wide as too narrow.", "r²SCAN+U can choose the wrong magnetic order, or give one to a crystal that really has none."], "caution": "Some of these results are doubtful; see the notes after them.", "values": {"formation_energy_eV_per_atom": -2.731, "energy_above_hull_meV_per_atom": 54, "band_gap_eV": 1.08, "gap_is_direct": false, "least_direct_gap_eV": 1.34, "density_g_per_cm3": 5.99, "volume_Å3_per_atom": 13.48, "magnetic_order": "antiferromagnetic", "kind_of_order_is_decided_in_this_method": true, "net_moment_μB_per_formula_unit": 0.0, "dimensions_of_bonding": 3, "is_polar": false, "nearest_neighbours_Å": {"Cr–O": 1.96, "Y–O": 2.41, "Ba–O": 2.77}, "neighbours": {"Ba": "10 O at 2.77 to 2.97 Å", "Y": "8 O (4 at 2.41 and 4 at 2.44 Å) [YO₈ cube]", "Cr1": "4 O (2 at 1.98 and 2 at 2.01 Å) [CrO₄ square]", "Cr2": "5 O (2 at 1.96, 2 at 2.00 and 1 at 2.01 Å) [CrO₅ square pyramid]", "O1 and O4": "2 Cr at 1.98 to 2.01 Å (180° apart) and 4 Ba at 2.77 to 2.83 Å", "O2 and O3": "2 Cr at 1.96 to 2.00 Å (165 to 166° apart), 2 Y at 2.41 to 2.44 Å and 2 Ba at 2.94 to 2.97 Å"}, "shortest_distances_of_other_pairs_Å": {"Y–Cr": 3.24, "Cr–Cr": 3.35, "Ba–Cr": 3.4, "Ba–Y": 3.63, "Ba–Ba": 3.88, "Y–Y": 3.88}, "lowest_mixture_of_other_formulas": [{"formula": "BaYCrO4", "space_group": "Pnma", "share_of_atoms": 0.538, "formation_energy_eV_per_atom": -3.157, "structure_is_by_analogy": true}, {"formula": "BaCr2O4", "space_group": "Pmmn", "share_of_atoms": 0.269, "formation_energy_eV_per_atom": -2.611, "structure_is_from": "the Materials Project"}, {"formula": "Ba3Cr2O6", "space_group": "R-3c", "share_of_atoms": 0.141, "formation_energy_eV_per_atom": -2.703, "structure_is_by_analogy": true}, {"formula": "Cr", "share_of_atoms": 0.051}], "energy_above_that_mixture_meV_per_atom": 54}, "structure": {"cell": {"a": 3.884, "b": 3.96, "c": 11.391}, "sites": [["Ba", "2q", 0, 0, 0.3191], ["Y", "1a", 0, 0, 0], ["Cr", "1h", 0.5, 0.5, 0.5], ["Cr", "2t", 0.5, 0.5, 0.1471], ["O", "1d", 0.5, 0, 0.5], ["O", "2r", 0, 0.5, 0.1246], ["O", "2s", 0.5, 0, 0.125], ["O", "2t", 0.5, 0.5, 0.3233]], "relaxed_in": "r²SCAN+U (U = 1 eV on Cr)", "before_relaxation": {"source": "a calculated one from the Materials Project", "space_group": "Pmmm", "cell": {"a": 3.922, "b": 4.029, "c": 11.815}, "sites": [["Ba", "2q", 0, 0, 0.3196], ["Y", "1a", 0, 0, 0], ["Cr", "1h", 0.5, 0.5, 0.5], ["Cr", "2t", 0.5, 0.5, 0.1514], ["O", "1d", 0.5, 0, 0.5], ["O", "2r", 0, 0.5, 0.1201], ["O", "2s", 0.5, 0, 0.122], ["O", "2t", 0.5, 0.5, 0.3257]]}}, "notes_on_the_results": {"notes": ["Through its 10 O, Ba shares faces with 4 Ba, 1 Y and 4 Cr, edges with 1 Ba and 4 Cr, and corners with 6 Ba and 4 Y. Through its 8 O, Y shares faces with 2 Ba, edges with 4 Y and 8 Cr, and corners with 8 Ba. Through its 4 O, Cr1 shares edges with 8 Ba, and corners with 4 Cr (Cr–O–Cr 180°). Through its 5 O, Cr2 shares faces with 4 Ba, edges with 4 Y, and corners with 5 Cr (Cr–O–Cr 165 to 180°).", "The lowest calculated mixture of competing phases rests on the fitted energy of Cr, with which that metal's compounds are usually off by 0.1 eV for each of its atoms, and seldom by over 0.3. Alloys and other metal-rich compounds of Cr are left out in r²SCAN+U, and one of them might lower the mixture.", "Occupations of the d shells' natural orbitals, out of 1 for each spin, with U = 1 eV on Cr: Cr1, majority 0.99, 0.98 × 2, 0.84, 0.29 and minority 0.21, 0.11, 0.09, 0.08, 0.06; Cr2, majority 0.98 × 3, 0.52, 0.29 and minority 0.23, 0.17, 0.11 × 3.", "The electrons with a U may settle in several states, and this is the lowest that a search found in this cell."]}, "run_times": {"relaxation_and_ground_state": ["The learned potential PET-OMat, first guess at the structure, which DFT may not use (13 atoms): 11 s on 4 vCPUs (AMD EPYC).", "r²SCAN+U single point, 12 runs: from 12 s (13 atoms, 120 k-points, light settings) to 33 s (13 atoms, 120 k-points, spin-polarised, light settings) on 4 vCPUs (AMD EPYC), summing to 4.1 min.", "r²SCAN+U single point, 16 runs (spin-polarised): from 13 s (26 atoms, 64 k-points, light settings) to 23 s (26 atoms, 144 k-points) on 16 vCPUs (AMD EPYC), summing to 3.9 min.", "r²SCAN+U search for the lowest filling of the orbitals, 2 runs (spin-polarised, light settings): 16 s (26 atoms, 8 k-points) and 21 s (13 atoms, 18 k-points) on 4 vCPUs (AMD EPYC).", "r²SCAN+U relaxation, 2 runs (spin-polarised): 18 s (13 atoms, 96 k-points, 5 steps) and 28 s (26 atoms, 72 k-points, 6 steps) on 16 vCPUs (AMD EPYC).", "r²SCAN+U single point with band energies, 2 runs (26 atoms, 144 k-points, spin-polarised): 27 s (bands at 24 k-points) and 32 s (bands at 40 k-points) on 16 vCPUs (AMD EPYC).", "Together these used 1.8 vCPU-hours."]}}